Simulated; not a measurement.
{"formula": "CdSbP", "space_group": "C2", "property": "refractive index and optical absorption", "method": {"name": "r²SCAN+rVV10 by independent particles, moved to HSE06's gap, without excitons, local fields, phonons or spin–orbit coupling", "program": "dft", "known_error": "In our tests on 54 crystals with direct gaps over 1.2 eV, it missed the refractive index measured below the gap by 3% on average, while Abbe numbers were about a quarter too high, and absorption near the edge was often only half the measured."}, "notes": ["If p, d or f levels of Sb form a band edge, spin–orbit coupling mixes them, which can shrink the spread between polarisations.", "Coordinates of k are in the reciprocal axes of the conventional cell."], "caution": "Some of these results are doubtful; see the notes after them.", "values": {"refractive_index_at_long_wavelengths": 3.91, "electronic_permittivity": 15.3, "refractive_index_at_589_nm": 5.24, "refractive_index_at_589_nm_by_polarisation": {"along b": 4.7, "nearly perpendicular to the bc plane": 5.07, "at 5° from c": 5.95}, "birefringence_at_long_wavelengths": 0.667, "birefringence_at_589_nm": 1.251, "abbe_number": null, "onset_of_direct_absorption_at_1_per_μm_eV": 1.46, "onset_above_band_gap_eV": 0.75, "onset_of_direct_absorption_at_10_per_μm_eV": 1.69, "direct_absorption_at_589_nm_per_μm": 26, "efficiency_of_an_ideal_solar_cell_0.5_μm_thick_by_direct_absorption_percent": 12.2}, "structure": {"cell": {"a": 4.75, "b": 11.494, "c": 6.212, "beta": 111.72}, "sites": [["Cd", "2a", 0, 0, 0], ["Cd", "2b", 0, 0.3053, 0.5], ["Sb", "4c", 0.0273, 0.6653, 0.7815], ["P", "4c", 0.1934, 0.358, 0.1681]], "relaxed_in": "r²SCAN+rVV10", "starting_structure": "a calculated one from the Alexandria database"}, "ground_state": {"method": "r²SCAN+rVV10", "program": "dft", "energy_above_hull_meV_per_atom": 64, "magnetic_order": "none"}, "notes_on_the_results": {"notes": ["Every transition is moved up by 0.28 eV, which makes the least direct gap 1.36 eV, as in HSE06. The band gap in HSE06 is 0.71 eV, and without phonons nothing is absorbed between the two.", "The transition across r²SCAN+rVV10's least direct gap, at a point near k = (0.64, 0, −0.37), is allowed: its Kane energy 2|p|²/m is 2.63 eV, as a mean over polarisations.", "Some polarisation reaches 1 per μm at 1.39 eV, and at 1.52 eV all of them do, a spread of 0.13 eV. The first polarisation lies at 26° from c and the last at 41° from a, 82° apart.", "Up to 8 eV, the mean ε₂, smoothed, has a peak of 25 at 3.0 eV.", "Light of 589 nm lies above the direct gap, so the index there is the real part of a complex one, which we haven't tested and which can change fast with the wavelength. The mean index doesn't rise from 656 nm to 486, where it is 5.12 and 4.65, so it has no Abbe number.", "Sunlight (AM1.5G) offers 60.0 mA/cm² above the band gap of 0.71 eV, of which a film 500 nm thick on a mirror, with no reflection at its front, absorbs 31.6 by direct transitions. With only the radiative loss of a perfect absorber with that gap, a film's efficiency would be 12.2%. With so indirect a gap a real film also absorbs with a phonon's help, as silicon does, and could be far more efficient.", "Spin–orbit coupling, which is left out, narrows the least direct gap by 0.09 eV, and may move the onsets by as much.", "The onsets share the error of HSE06's gap. In our tests on 27 semiconductors to which it gave under 1 eV, HSE06 missed the measured gap by 0.2 eV on average.", "The remaining notes are on the crystal's structure and ground state.", "In r²SCAN+rVV10, a gap as narrow as this crystal's is often half the real one, or less."]}, "run_times": {"this_property": ["HSE06 single point with band energies (6 atoms, 108 k-points, bands at 7 k-points): 32 s on 16 vCPUs (Intel Xeon 6975P-C).", "r²SCAN+rVV10 single point with independent-particle optics, 2 runs (6 atoms, 240 k-points): 44 s (1 k-point for the optics, 10 empty bands) and 16 min (29 empty bands) on 4 vCPUs (AMD EPYC).", "Together these used 75 vCPU-minutes."]}}